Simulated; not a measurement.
{"formula": "LuCuO2", "space_group": "P6_3/mmc", "property": "effective masses", "method": {"name": "r²SCAN without spin–orbit coupling or phonons, as the bare bands' conductivity masses, averaged over each edge's carriers at 300 K", "program": "Our DFT code and BoltzTraP2 26.3.1"}, "notes": ["A carrier's mass is the harmonic mean over directions.", "The distance to the next band is the least at one k-point, among the states within 0.1 eV of the edge.", "r²SCAN puts lutetium's filled 4f level too high, so it may form the valence top here or mix into it, where a real crystal's doesn't.", "The remaining notes are on the crystal's structure and ground state.", "r²SCAN binds monovalent Cu in oxides too weakly against divalent Cu and the metal, by about 0.1 eV for each Cu atom in our test against measurement. So it makes Cu₂O unstable against CuO and Cu, though the real one is stable.", "r²SCAN puts Cu's and Ag's filled d levels too high, so such a compound's gap is typically 0.8 to 1.5 eV too narrow, and can close."], "caution": "Some of these results are doubtful; see the notes after them.", "values": {"electron_mass_mₑ": 0.71, "electron_masses_by_direction_mₑ": {"in the ab plane": 0.92, "along c": 0.49}, "electron_density_of_states_mass_mₑ": 0.72, "effective_density_of_conduction_states_at_300_K_per_cm3": 1.5e+19, "conduction_bottom_at": "Γ", "distance_to_the_next_conduction_band_eV": 1.04, "hole_mass_mₑ": 3.4, "hole_masses_by_direction_mₑ": {"in the ab plane": 2.5, "along c": 11}, "hole_density_of_states_mass_mₑ": 15, "effective_density_of_valence_states_at_300_K_per_cm3": 1.4e+21, "valence_top_at": "H", "distance_to_the_next_valence_band_eV": 0.0}, "structure": {"cell": {"a": 3.427, "c": 11.379}, "sites": [["Lu", "2a", 0, 0, 0], ["Cu", "2c", "1/3", "2/3", 0.25], ["O", "4f", "1/3", "2/3", 0.0905]], "relaxed_in": "r²SCAN", "starting_structure": "a calculated one from the Alexandria database"}, "ground_state": {"method": "r²SCAN", "program": "our DFT code", "energy_above_hull_meV_per_atom": 31, "magnetic_order": "none"}, "notes_on_the_results": {"notes": ["Two bands meet at the valence top.", "The remaining notes are on the crystal's structure and ground state.", "An estimate puts this formula's other structure higher. It rests on a stored DFT result in VASP's r²SCAN, shifted by a fit to the scale of our DFT code's r²SCAN. Only the shift depends on a structure that a learned potential relaxed."], "on_the_method": {"known_error": "We have no test on bands as narrow as its holes', whose masses depend strongly on the functional, and whose real carriers often hop as small polarons, while in our tests the electrons' masses of 12 semiconductors were 8% off HSE06's."}}, "run_times": {"this_property": ["Our DFT code, r²SCAN single point with band energies, 4 runs (8 atoms, 98 k-points): from 3 s (bands at 1 k-point) to 12 s (bands at 207 k-points) on 4 vCPUs (AMD EPYC), summing to 33 s.", "Our DFT code, r²SCAN single point with band energies, 2 runs (8 atoms, 98 k-points, bands at 320 k-points): 9 to 13 s each on 16 vCPUs (Intel Xeon).", "BoltzTraP2, band interpolation and Boltzmann transport (8 atoms, 5 bands, 430 irreducible k-points): 8 s on 4 vCPUs (Intel Xeon).", "Together these used 8.6 vCPU-minutes."]}}